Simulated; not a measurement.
{"formula": "Zn3(AsO4)2·8H2O", "space_group": "C2/m", "property": "Seebeck coefficient against doping and temperature", "of": {"carriers": "holes"}, "method": {"name": "Boltzmann equation at a constant relaxation time, on r²SCAN's bands with spin–orbit coupling and without rVV10", "program": "The DFT code and BoltzTraP2 26.3.1", "known_error": "In our only tests with gaps over 1 eV in r²SCAN, on three oxides and TiCoSb, whose gaps reach 2.2 eV, it fell short of all 14 measured coefficients, typically by a third."}, "notes": ["BoltzTraP2 interpolated the bands from 122 k-points that symmetry leaves distinct, and misses further points near the edges by about 1 meV.", "Each mass is that of one parabolic band with as many holes and the same conductivity or Seebeck coefficient.", "The values without an axis are for grains of all orientations side by side. In so low a symmetry the axes are the conductivity's principal ones, which are found anew at each doping and temperature.", "While one sign of carrier conducts, the coefficient depends on how the relaxation time changes with energy, and not on its length. The second set of values has scattering in proportion to the density of states, which in doped crystals missed measurements by more, nearly always falling short, and sometimes had the wrong sign.", "Doping only moves the Fermi level in the static crystal's bands, which is crude at 10²¹ per cm³. Phonon drag and polarons are left out, and whether the crystal can be so doped or so heated isn't calculated.", "The remaining notes are on the crystal's structure and ground state.", "The gap in r²SCAN+rVV10 is typically 20 to 30% too narrow, by our tests."], "caution": "Some of these results are doubtful; see the notes after them.", "structure": {"cell": {"a": 10.18, "b": 13.063, "c": 4.724, "beta": 105.2}, "sites": [["Zn", "2a", 0, 0, 0], ["Zn", "4g", 0, 0.3816, 0], ["H", "8j", 0.0346, 0.2132, 0.2813], ["H", "8j", 0.1224, 0.083, 0.64], ["H", "8j", 0.1261, 0.2965, 0.4869], ["H", "8j", 0.1879, 0.1322, 0.9509], ["As", "4i", 0.315, 0, 0.3742], ["O", "4i", 0.1474, 0, 0.3804], ["O", "4i", 0.4063, 0, 0.7279], ["O", "8j", 0.0992, 0.1176, 0.8077], ["O", "8j", 0.1003, 0.2684, 0.2865], ["O", "8j", 0.159, 0.3895, 0.7901]], "relaxed_in": "r²SCAN+rVV10", "starting_structure": "a measured one from the Crystallography Open Database"}, "values": {"net_doping_per_cm3": [1e+18, 1e+19, 1e+20, 1e+21], "seebeck_coefficient_microvolt_per_K": {"300 K": [722, 524, 326, 132], "600 K": [776, 578, 380, 181], "900 K": [815, 617, 419, 222]}, "seebeck_coefficient_with_scattering_by_density_of_states_microvolt_per_K": {"300 K": [690, 492, 298, 129], "600 K": [765, 567, 369, 173], "900 K": [805, 607, 409, 212]}, "seebeck_coefficient_by_axis_microvolt_per_K": {"best conducting": {"300 K": [750, 552, 354, 156], "600 K": [786, 587, 388, 185], "900 K": [807, 609, 410, 209]}, "second": {"300 K": [671, 473, 274, 64], "600 K": [727, 529, 330, 132], "900 K": [877, 679, 482, 296]}, "third": {"300 K": [695, 496, 298, 98], "600 K": [788, 590, 393, 210], "900 K": [785, 587, 389, 198]}}, "conductivity_over_relaxation_time_1e18_per_ohm_m_s": {"300 K": [0.0025, 0.025, 0.24, 2.1], "600 K": [0.0017, 0.017, 0.17, 1.5], "900 K": [0.0013, 0.013, 0.13, 1.2]}, "conductivity_over_relaxation_time_by_axis_1e18_per_ohm_m_s": {"best conducting": {"300 K": [0.0045, 0.045, 0.45, 4.3], "600 K": [0.0036, 0.035, 0.35, 3.3], "900 K": [0.0027, 0.027, 0.27, 2.5]}, "second": {"300 K": [0.0019, 0.019, 0.18, 1.1], "600 K": [0.00083, 0.0083, 0.081, 0.61], "900 K": [0.00059, 0.0059, 0.058, 0.56]}, "third": {"300 K": [0.0011, 0.011, 0.11, 0.76], "600 K": [0.00065, 0.0065, 0.064, 0.56], "900 K": [0.00052, 0.0052, 0.051, 0.43]}}, "fermi_level_below_the_valence_band_top_eV": {"300 K": [-0.16, -0.1, -0.04, 0.03], "600 K": [-0.38, -0.26, -0.14, -0.01], "900 K": [-0.61, -0.43, -0.25, -0.06]}, "conductivity_mass_in_electron_masses": {"300 K": [11, 11, 12, 14], "600 K": [17, 17, 17, 19], "900 K": [22, 22, 22, 24]}, "seebeck_mass_in_electron_masses": {"300 K": [5.9, 5.9, 5.8, 5.1], "600 K": [4.5, 4.5, 4.4, 4.1], "900 K": [4.0, 4.0, 4.0, 3.9]}, "highest_power_factor_over_relaxation_time_1e10_W_per_m_K2_s": {"300 K": 4.1, "600 K": 4.9, "900 K": 5.7}, "doping_at_that_power_factor_per_cm3": {"300 K": 5e+20, "600 K": 9e+20, "900 K": 1e+21}, "seebeck_coefficient_at_that_power_factor_microvolt_per_K": {"300 K": 186, "600 K": 191, "900 K": 222}, "gap_of_these_bands_eV": 4.03}, "ground_state": {"method": "r²SCAN+rVV10", "program": "dft", "energy_above_hull_meV_per_atom": 0, "magnetic_order": "none"}, "notes_on_the_results": {"notes": ["The holes are so heavy that they may hop rather than move in bands, which the calculation assumes.", "The bands have a gap of 4.03 eV, against a gap of 4.03 eV without spin–orbit coupling.", "Within 0.3 eV of their top, the valence bands have maxima at the zone-boundary point k = (1, 0, −0.5) (one valley) and at the zone-boundary point k = (0.5, 0.5, −0.5) (one valley, 0.17 eV lower). Here k is in the reciprocal axes of the conventional cell. Valleys with a barrier of under 15 meV between them count as one.", "The highest power factor is sought among the dopings of 10¹⁷ to 10²¹ per cm³ that give the coefficient the carriers' own sign, and leave the Fermi level within 0.5 eV of the gap. At 900 K it is still rising at one of those limits.", "The remaining notes are on the crystal's structure and ground state.", "Learned potentials relaxed some other structures of this formula and put them higher, and DFT didn't calculate them, so one may still be lower."]}, "run_times": {"this_property": ["r²SCAN single point (37 atoms, 36 k-points): 15 s on 4 vCPUs (AMD EPYC).", "r²SCAN single point (37 atoms, 144 k-points): 11 s on 16 vCPUs (AMD EPYC).", "r²SCAN single point with band energies, 3 runs (37 atoms, 36 k-points): from 6 s (bands at 15 k-points) to 12 s (bands at 92 k-points) on 16 vCPUs (AMD EPYC), summing to 25 s.", "r²SCAN+SOC single point with band energies, 3 runs (37 atoms, 36 k-points): from 46 s (bands at 35 k-points) to 56 s (bands at 80 k-points) on 16 vCPUs (Intel Xeon), summing to 2.6 min.", "BoltzTraP2, band interpolation and Boltzmann transport (37 atoms, 12 bands, 122 irreducible k-points): 6 s on 4 vCPUs (AMD EPYC).", "BoltzTraP2, band interpolation and search for valleys (37 atoms, 12 bands, 122 irreducible k-points): 3 s on 4 vCPUs (AMD EPYC).", "Together these used 52 vCPU-minutes."]}}